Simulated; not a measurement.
{"formula": "CrMnSi2", "space_group": "P2_1", "property": "orbital make-up of the electronic states", "method": {"name": "r²SCAN, with Löwdin's projections of the states", "program": "our DFT code", "known_error": "In our tests on 61 crystals, our DFT code and VASP agreed within 0.05 eV on a centre and 1 point on a share nine times in ten, but another choice of orbitals often changes a share by 10 to 60% of itself, and typically moves a centre by 0.1 eV, or by 0.3 for an early metal's d and 0.7 for a metal's p."}, "notes": ["Our DFT code projects the states on free atoms' orbitals, made orthogonal by Löwdin's method, and our own script averages over energy, so counts and shares are approximate.", "A shell's centre is the mean energy of the middle 80% of its filled states, over all its element's atoms, and its marks are the means around their 10% and 90% points. Its count includes its share of the bonds, so a formally empty shell has one too.", "Energies are from the Fermi level, and states are counted down to −12 eV, or −17 for Cr 3d and Si 3p. A shell may have gaps between its marks, so its centre is a mean and needn't be a level. Weight in a distant band can pull a mark far out, and the centre too.", "Densities of states are of both spins, and are converged to about 5%, except beside narrow peaks and in dips. Those at the Fermi level are averaged over about 0.1 eV, so beside a steep edge they take in its tail.", "The rest of the states lies in shells that aren't named, such as most elements' outer s, or in no orbital, as between the atoms. Most metals' empty p shells aren't projected on, so their neighbours' counts and shares take in part of that weight.", "The remaining notes are on the crystal's structure and ground state.", "r²SCAN puts the magnetic metals Cr, Fe and Co too low in energy beside many of their compounds, so one that has been made can seem unstable, most of all where that element is among its competing phases.", "r²SCAN can give a metal moments that are too large, or that the real one lacks, and can choose the wrong order."], "values": {"filled_shells": {"Cr 3d": {"electrons_per_atom": 5.4, "centre_eV": -2.12, "lower_mark_eV": -5.6, "upper_mark_eV": -0.6}, "Mn 3d": {"electrons_per_atom": 6.0, "centre_eV": -2.29, "lower_mark_eV": -4.9, "upper_mark_eV": -0.7}, "Si 3p": {"electrons_per_atom": 2.8, "centre_eV": -4.42, "lower_mark_eV": -9.0, "upper_mark_eV": -1.5}}, "states_at_the_fermi_level_per_eV_per_atom": 0.2, "mean_states_per_eV_per_atom_in_ranges_from_the_fermi_level": {"−1.5 to 0 eV": 0.77, "−0.3 to 0 eV": 0.37, "0 to 0.3 eV": 0.23, "0 to 1.5 eV": 0.57}, "shares_at_the_fermi_level_percent": {"Mn 3d": 44, "Cr 3d": 40, "Si 3p": 11, "the rest": 5}, "states_at_the_fermi_level_per_eV_per_atom_of_its_element": {"Cr 3d": 0.33, "Mn 3d": 0.36, "Si 3p": 0.045}}, "structure": {"cell": {"a": 4.563, "b": 4.567, "c": 4.565, "beta": 90.22}, "sites": [["Cr", "2a", 0.1392, 0, 0.1136], ["Mn", "2a", 0.3647, 0.726, 0.6123], ["Si", "2a", 0.1547, 0.2063, 0.5956], ["Si", "2a", 0.3436, 0.5167, 0.0941]], "relaxed_in": "r²SCAN", "starting_structure": "a calculated one from the Materials Project"}, "ground_state": {"method": "r²SCAN", "program": "our DFT code", "energy_above_hull_meV_per_atom": 42, "magnetic_order": "ferromagnetic"}, "notes_on_the_results": {"notes": ["Within 1.5 eV of the Fermi level the density of states, per eV and atom and averaged over about 0.1 eV, is highest (1.19) at the lower end of that range. Within 1.5 eV of the Fermi level it is lowest (0.19) at +0.10 eV."]}, "run_times": {"this_property": ["Our DFT code, r²SCAN single point with density of states (8 atoms, 8×8×8 k-mesh, 15×15×15 k-mesh for the density of states, spin-polarised): 1.9 min on 16 vCPUs (AMD EPYC)."]}}